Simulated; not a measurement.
{"material": "amorphous B₆₄N₂₉H₇ at 3.092 g/cm³", "nominal_atomic_percent": {"B": 64.0, "H": 7.0, "N": 29.0}, "how_its_cells_were_made": "Learned potentials (NEPs) cooled 6 melts of about 107 atoms (starting temperature 4000 K) at 8.8 to 140 K/ps, at the stated density. Of several coolings of each, the amorphous one of lowest energy was annealed by the learned potential PET-MAD. The amorphous ones were 6 from NEP89. VASP, in r²SCAN+rVV10 without spin, then relaxed each glass's atoms at 0 K. Springs hindered gas molecules from forming while it was hot. The density is an input. So fast a quench leaves far more dangling bonds than a real film has, and the composition may really crystallise or unmix.", "cell": "Number 1 of 6. One cell's values scatter about the glass's.", "atoms_in_the_cell": {"B": 68, "H": 7, "N": 31}, "structure": {"method": "A learned potential's quench, last relaxed in r²SCAN+rVV10 by our DFT code.", "cubic_cell_side_angstrom": 8.581, "positions_angstrom": {"B": [[8.57, 2.03, 6.13], [3.45, 5.8, 7.55], [0.96, 5.06, 3.2], [8.03, 3.36, 0.78], [4.92, 1.14, 7.61], [8.04, 4.1, 3.69], [6.3, 1.06, 5.5], [0.68, 6.64, 2.81], [0.15, 3.15, 7.76], [7.1, 1.43, 8.05], [4.08, 1.49, 5.47], [2.25, 4.16, 2.46], [1.76, 6.0, 7.49], [1.9, 4.64, 6.39], [6.32, 3.17, 6.63], [6.97, 5.83, 5.5], [4.06, 5.77, 3.62], [2.86, 1.88, 0.77], [5.34, 3.28, 5.05], [1.88, 3.28, 4.82], [5.64, 3.28, 0.45], [5.18, 4.41, 3.71], [1.48, 0.28, 2.25], [5.59, 1.45, 3.16], [3.7, 4.08, 4.37], [8.25, 6.94, 5.51], [5.78, 5.51, 7.42], [2.06, 4.21, 0.16], [2.83, 8.56, 7.25], [2.33, 7.05, 5.03], [3.88, 3.04, 6.24], [7.32, 4.19, 2.01], [1.85, 0.71, 4.93], [8.18, 5.09, 0.62], [4.03, 8.54, 1.8], [6.88, 7.37, 4.74], [8.02, 5.61, 2.42], [5.95, 5.9, 3.95], [2.99, 6.9, 1.57], [0.69, 2.45, 1.53], [4.31, 3.45, 7.79], [6.57, 4.46, 4.62], [0.82, 4.52, 4.75], [8.06, 2.76, 2.64], [2.22, 2.27, 6.95], [4.35, 8.22, 4.24], [1.03, 6.26, 4.47], [5.19, 0.43, 0.51], [6.94, 6.1, 0.1], [5.4, 6.39, 0.4], [4.26, 7.54, 0.49], [4.38, 5.08, 1.18], [6.12, 5.54, 1.56], [4.86, 2.49, 1.96], [8.57, 7.65, 3.99], [7.64, 7.46, 2.63], [2.82, 7.17, 8.25], [7.66, 0.37, 1.72], [8.23, 1.29, 3.82], [0.8, 0.74, 8.39], [8.0, 4.43, 5.49], [3.32, 1.81, 3.15], [7.48, 7.64, 8.53], [5.14, 7.75, 6.49], [0.67, 7.48, 6.72], [1.35, 6.98, 0.48], [5.57, 4.03, 2.07], [4.45, 2.09, 0.42]], "H": [[5.72, 7.9, 2.72], [6.85, 5.86, 6.83], [6.08, 7.79, 7.24], [0.83, 6.22, 6.68], [6.73, 2.02, 1.29], [4.5, 5.8, 5.74], [8.08, 0.25, 5.53]], "N": [[7.85, 3.4, 6.5], [5.45, 1.85, 4.63], [0.51, 0.96, 1.3], [1.57, 3.56, 7.44], [1.59, 7.39, 1.92], [1.46, 2.03, 5.63], [6.77, 0.26, 0.41], [4.14, 0.39, 6.64], [3.39, 5.54, 2.19], [2.79, 3.18, 3.52], [5.75, 8.2, 5.18], [3.57, 6.98, 4.37], [8.5, 1.59, 7.58], [7.77, 1.2, 5.21], [6.63, 6.33, 2.71], [0.85, 0.41, 3.74], [6.14, 1.64, 6.92], [3.29, 0.89, 4.38], [5.72, 4.05, 7.67], [4.62, 6.19, 6.66], [2.22, 1.2, 8.01], [7.18, 1.46, 2.77], [2.99, 4.06, 5.64], [2.0, 3.16, 1.24], [1.91, 8.15, 6.03], [5.0, 8.57, 2.95], [6.87, 2.52, 0.44], [2.85, 0.94, 2.0], [1.09, 5.46, 0.24], [3.55, 4.59, 8.5], [0.35, 7.87, 8.17]]}}, "density": {"method": "It's an input.", "g_per_cm3": 3.09}, "pressure": {"method": "The static pressure at that density, in r²SCAN+rVV10 by our DFT code.", "known_error": "It was within 1.5 GPa of VASP's in 19 films. It depends on the quench, and isn't a prediction of a deposited film's stress.", "caution": "Some of these results are doubtful; see the notes after them.", "gpa": 25.0, "notes_on_the_results": {"caution": ["At this density the quenched network is strongly compressed, so the values below aren't those of a film that is free of stress."]}}, "thermal_conductivity": {"method": "Calculated by the harmonic theory of Allen and Feldman, in r²SCAN+rVV10 without spin, by our plane-wave PAW DFT code. That relaxed the cell's atoms again at its volume, to 0.003 eV/Å, and found its force constants by perturbation theory, at 500 eV and the k-point (¼, ¼, ¼). They were interpolated to 4×4×4 wavevectors, with the long-ranged forces of the Born charges. A mode's diffusivity sums its couplings to the others by the heat flux, and we gave that sum's delta function a Gaussian's standard deviation of 2.5 meV, which is four spacings of the lower half of the modes. The modes have Bose–Einstein statistics, and the structure is frozen at every temperature. Anharmonicity, the long free paths of sound waves, any electrons' heat and a film's interfaces are left out.", "known_error": "It failed its check, and can read far too low. For 17 films of silicon nitride, silicon and carbon at room temperature, it gave a median 0.7 of the measured value, and 0.4 to 1.0 for eight in ten. It told them apart no better than one constant does. Hydrogenated silicon came out at a third of the measured value, and a bulk diamond-like carbon at under a tenth. Three carbon films read 0.8 to 1.5 at room temperature, and 0.4 to 0.9 at 100 K.", "cautions": ["Some of these results are doubtful; see the notes after them."], "at_300_k_w_per_m_k": 2.28, "along_x_y_and_z_at_300_k_w_per_m_k": [2.46, 2.2, 2.19], "by_temperature_w_per_m_k": {"100 K": 0.54, "150 K": 1.03, "200 K": 1.51, "250 K": 1.94, "300 K": 2.28, "400 K": 2.79, "500 K": 3.11, "600 K": 3.32}, "notes_on_the_results": {"cautions": ["In this cell, halving or doubling the Gaussian changes the value at 300 K by 19%.", "In this cell, halving or doubling the Gaussian changes the value at 100 K by 53%."]}}, "dielectric_response": {"method": "Perturbation theory in r²SCAN+rVV10 by our DFT code, on a shifted 2×2×2 mesh, with the ions' part from the harmonic modes at Γ. One soft mode can dominate that part in a cell.", "known_error": "These weren't checked against measurements, and defect levels in a quenched cell's gap can inflate them. In 16 cells the electronic constant was a median 7% above that of a method in VASP, and the static one 11%.", "electronic_dielectric_constant": 9.2, "static_dielectric_constant": 14.1, "mean_born_charges_e": {"B": 0.99, "H": 0.21, "N": -2.22}}, "run_times": ["r²SCAN+rVV10 relaxation, perturbation theory with a field and Allen–Feldman sums in our DFT code (106 atoms): 286 s on 16 vCPUs (AMD EPYC)."]}